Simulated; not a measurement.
{"formula": "Nb2WMn", "space_group": "Fm-3m", "property": "optical response and colour of a metal", "method": {"name": "r²SCAN", "program": "our DFT code", "known_error": "In our tests on 21 metals, its reflectance near 633 nm missed the measured one by 4 percentage points in the median, but by 19 to 28 in copper, TiN and AuAl₂, and in an earlier test by 38 in VN."}, "notes": ["The spectrum is that of independent particles, without local fields or spin–orbit coupling. The free electrons' damping isn't calculated, but taken as 0.1 eV. The transitions between bands are smeared by 0.1 eV, and their lifetimes, which would smooth peaks and dips, are left out.", "A reflectance is a flat surface's at normal incidence, and the colour is that of its mirror reflection in daylight. They and ε are means over polarisations. The film is free-standing and has that mean ε, and the sunlight is AM1.5G. The sphere is far smaller than the wavelength, and a value for a range is a mean over photon energy. The dip is the lowest clear local minimum from 390 to 750 nm, and its place is only rough.", "These are the figures of the magnetic order that is given, and can change much with that order. The plasma energy and colour can be far off if the moments are false. Its magnetic order, with its orbitals, has less symmetry than the structure, and so adds to any difference between polarisations. Domains, or warmth, would average that part out.", "The lowest plasmon is taken as the first energy at which ε₁ rises through zero with an ε₂ under 2, or under 5 if that zero is sharp. The strongest peak of energy loss can lie far higher. Over 8 eV ε₁ often grazes zero, so the plasmon can be many eV wide, and another zero could have counted. Its energy hasn't been tested against measurement.", "The remaining notes are on the crystal's structure and ground state.", "r²SCAN can give a metal moments that are too large, or that the real one lacks, and can choose the wrong order."], "structure": {"cell": {"a": 6.365}, "sites": [["Nb", "8c", 0.25, 0.25, 0.25], ["W", "4a", 0, 0, 0], ["Mn", "4b", 0.5, 0.5, 0.5]], "relaxed_in": "r²SCAN", "starting_structure": "a calculated one from the Alexandria database"}, "values": {"unscreened_plasma_energy_of_free_electrons_eV": 5.04, "lowest_plasmon_eV": 22.1, "interband_onset_eV": null, "reflectance_percent": {"450 nm": 56, "550 nm": 64, "633 nm": 67, "650 nm": 67}, "permittivity_at_633_nm": {"ε1": -10, "ε2": 34}, "dip_in_reflectance": {"wavelength_nm": 400, "reflectance_percent": 51}, "interband_ε2": {"0.5 eV": 83, "0.75 eV": 66, "1 eV": 56, "1.25 eV": 59, "1.5 eV": 47, "2 eV": 32, "3 eV": 17, "5 eV": 16}, "plasmonic_quality_−ε1/ε2_at_633_nm": 0.3, "colour_CIELAB": {"L*": 84, "a*": -1, "b*": 8, "C*": 8}, "sunlight_absorbed_by_an_opaque_piece_percent": 34, "daylight_through_a_10_nm_film_percent": 15, "width_of_hyperbolic_range_eV": null, "absorption_of_a_small_sphere_in_water_um2_per_um3": {"400 to 700 nm": 12, "700 to 1350 nm": 2.9}, "mean_interband_ε2_from_800_to_2500_nm": 60}, "ground_state": {"method": "r²SCAN", "program": "our DFT code", "energy_above_hull_meV_per_atom": 97, "magnetic_order": "antiferromagnetic"}, "repeats": [{"of": "a metal's optical spectrum", "report": ["Where the record gives no value, any figure that this repeat has for it isn't a value either.", "Optical spectrum by independent particles, in VASP with r²SCAN, on the structure that r²SCAN relaxed in our DFT code, without local fields or spin–orbit coupling. It takes from our DFT code what the highest bands add to ε₁. The free electrons' damping isn't calculated, but taken as 0.1 eV. VASP smears the transitions by 0.23 eV, against 0.1 in our DFT code, so more of the lowest ones' absorption can show at 0.5 eV. VASP's usual k-meshes left some of the spectrum's values unsettled, so they are all from a denser run.", "The free electrons' plasma energy is 5.68 eV. The mean ε₁ first rises through zero at 1.23 eV, but with an ε₂ of 37 that is too damped to count as a plasmon. The lowest zero that is sharp, or has little loss, is the plasmon at 14.08 eV.", "The transitions between bands give a mean ε₂ of 62 at 0.5 eV, 38 at 1 eV, 31 at 2 eV, 22 at 3 eV and 15 at 5 eV. It is already over 1 at 0.3 eV, the lowest energy that is looked at, so no onset is given. A clear window, in which it stays under 1 just above the plasmon, is looked for only where the plasmon lies under 5 eV.", "At 633 nm (1.96 eV) the mean ε is 1.9 + 32i, which carries no surface plasmon at this wavelength, so that the quality −ε₁/ε₂ counts as 0, and a flat surface reflects 60%, as a mean over polarisations.", "It reflects 60% at 450 nm, 59% at 550 nm and 60% at 650 nm. In daylight that is a lightness L* of 82, with a* = 0 (red is positive and green negative) and b* = −1 (yellow is positive and blue negative), for a chroma of 1.", "An opaque piece absorbs 37% of sunlight (AM1.5G), and a free film 10 nm thick would pass 13% of daylight.", "A sphere of it in water, far smaller than the wavelength, has a cross-section for absorption, in μm² for each μm³, of 9.3 from 400 to 700 nm and 3.8 from 700 to 1350 nm, as means over photon energy. It has no strong, clear peak between 0.5 and 5 eV, but rises to 34 by 5 eV. The sphere's plasmon needs ε₁ near −3.5 and a small ε₂.", "From 800 to 2500 nm the transitions between bands give a mean ε₂ of 42. Within that range their ε₂ is 62 at 0.5 eV, 49 at 0.75 eV, 38 at 1 eV, 35 at 1.25 eV and 36 at 1.5 eV.", "These values are from the mean of the spectra on several k-meshes, whose plasma energies are 5.7, 5.7 and 5.7 eV."]}], "notes_on_the_results": {"notes": ["The free electrons' plasma energy is 5.04 eV (5.2 along c, 4.9 along b and 4.9 along a). The mean ε₁ first rises through zero at 1.02 eV, but with an ε₂ of 58 that is too damped to count as a plasmon. The lowest zero that is sharp, or has little loss, is the plasmon at 22.10 eV.", "The mean ε₂ of the transitions between bands is already over 1 at 0.3 eV, the lowest energy that is looked at, so no onset is given. A clear window, in which it stays under 1 just above the plasmon, is looked for only where the plasmon lies under 5 eV.", "The absorption of a small sphere of it in water has no strong, clear peak between 0.5 and 5 eV, but rises to 32 μm² per μm³ by 5 eV. The sphere's plasmon needs ε₁ near −3.5 and a small ε₂.", "From 0.94 eV to 1.26 eV, ε₁ is negative for one polarisation and positive for another, and that is the widest of several such stretches. But to count as hyperbolic it has to be larger in size than ε₂ in both, and no such range is 0.05 eV wide. Within that stretch it comes nearest at 0.97 eV, where ε is −5.0 + 63i along a and 4.0 + 51i along c.", "The order of its spins splits polarisations that the structure makes alike, so its contrast between polarisations and any hyperbolic range may owe something to that order, and aren't given as values."]}, "run_times": {"this_property": ["Our DFT code, r²SCAN single point with independent-particle optics (8 atoms, 1,728 k-points, 137 bands, k·p interpolation between the k-points, spin-polarised): 2.2 min on 16 vCPUs (Intel Xeon)."]}}